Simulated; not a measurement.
{"formula": "Cs2AgVS4", "space_group": "Fddd", "property": "relaxed structure and ground state", "method": {"name": "revPBE", "program": "dft", "in_general": "The crystal is relaxed with density functional theory in a plane-wave PAW code, using revPBE, a GGA functional, with spin. DFT starts from a learned potential's guess (PET-MAD or PET-OMat) where that lies near the starting structure, and from the starting structure too where the guess goes far. A few collinear magnetic orders are tried wherever a moment survives, and the relaxation keeps the starting symmetry unless such an order lowers it. All this is at 0 K, for perfectly ordered crystals, without zero-point energy, spin–orbit coupling, a Hubbard U or long-range dispersion forces."}, "values": {"volume_Å3_per_atom": 35.46, "density_g_per_cm3": 3.24, "formation_energy_eV_per_atom": -0.988, "band_gap_eV": 1.39, "least_direct_gap_eV": 1.56, "magnetic_order": "none"}, "structure": {"origin_choice": 2, "cell": {"a": 5.953, "b": 14.802, "c": 25.759}, "sites": [["Cs", "16g", 0.125, 0.125, 0.4488], ["Ag", "8a", 0.125, 0.125, 0.125], ["V", "8b", 0.125, 0.125, 0.625], ["S", "32h", 0.076, 0.2867, 0.9251]], "relaxed_in": "revPBE", "starting_structure": "a measured one from the Crystallography Open Database", "before_relaxation": {"space_group": "Fddd", "origin_choice": 2, "cell": {"a": 5.846, "b": 13.943, "c": 24.241}, "sites": [["Cs", "16g", 0.125, 0.125, 0.446], ["Ag", "8a", 0.125, 0.125, 0.125], ["V", "8b", 0.125, 0.125, 0.625], ["S", "32h", 0.0788, 0.2821, 0.9278]]}}, "measured": ["Measured at an unlisted temperature: a = 5.846 Å, b = 13.943 Å and c = 24.241 Å (Tillinski et al., Zeitschrift für anorganische und allgemeine Chemie, 1998; COD 1509287). The relaxed volume is 14.9% larger. In the measured cell, the relaxed fractional coordinates put every atom within 0.10 Å of its measured place."], "notes_on_the_results": {"notes": ["Relaxed Cs₂AgVS₄: space group Fddd, 16 atoms in the primitive cell, 35.46 Å³ per atom, 3.24 g/cm³", "Neighbours: Cs has 8 S at 3.65 to 4.10 Å. Ag has 4 S at 2.56 Å and 2 V at 2.98 Å [AgS₄ tetrahedron, angles 92 to 119°]. V has 4 S at 2.19 Å and 2 Ag at 2.98 Å [VS₄ tetrahedron, angles 107 to 114°]. S has 1 V at 2.19 Å, 1 Ag at 2.56 Å (V–S–Ag 77°) and 4 Cs at 3.65 to 4.10 Å.", "Formation energy: −0.988 eV per atom, from bcc Cs (space group Im-3m), fcc Ag (space group Fm-3m), bcc V (space group Im-3m) and orthorhombic S₈ (space group Fddd).", "Magnetism: no moments survive from a start with parallel spins.", "Band gap (revPBE): 1.39 eV, indirect, from a point near k = (0.52, 0.01, 0.11) to Γ. The least direct gap is 1.56 eV, at a point near k = (0.49, 0, 0.05). Here k is in the reciprocal axes of the conventional cell."]}, "run_times": {"this_calculation": ["revPBE single point (16 atoms, 20 k-points, spin-polarised): 20 s on 4 vCPUs (AMD EPYC).", "revPBE relaxation, 2 runs (16 atoms, 20 k-points): 27 s (4 steps) and 29 s (6 steps) on 4 vCPUs (AMD EPYC).", "revPBE relaxation (16 atoms, 80 k-points, 2 steps): 9 s on 16 vCPUs (AMD EPYC).", "revPBE single point with band energies (16 atoms, 20 k-points, bands at 46 k-points): 20 s on 16 vCPUs (Intel Xeon).", "revPBE single point with band energies, 2 runs (16 atoms, 20 k-points): 43 s (bands at 29 k-points) and 45 s (bands at 40 k-points) on 4 vCPUs (AMD EPYC).", "Together these used 19 vCPU-minutes."]}}